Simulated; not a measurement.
{"formula": "K3NaTh2O6", "space_group": "C2/c", "property": "orbital make-up of the electronic states", "method": {"name": "r²SCAN, with Löwdin's projections of the states", "program": "our DFT code", "known_error": "In our tests on 61 crystals, our DFT code and VASP agreed within 0.05 eV on a centre and 1 point on a share nine times in ten, but another choice of orbitals often changes a share by 10 to 60% of itself, and typically moves a centre by 0.1 eV, or by 0.3 for an early metal's d and 0.7 for a metal's p."}, "notes": ["Our DFT code projects the states on free atoms' orbitals, made orthogonal by Löwdin's method, and our own script averages over energy, so counts and shares are approximate.", "A shell's centre is the mean energy of the middle 80% of its filled states, over all its element's atoms, and its marks are the means around their 10% and 90% points. Its count includes its share of the bonds, so a formally empty shell has one too.", "What a shell has below the lowest energy that is counted, as in the 2s bands of N, O and F, is left out, so its count can be short.", "Energies are from the valence-band top, and states are counted down to −12 eV, or −17 for K 3p. A shell may have gaps between its marks, so its centre is a mean and needn't be a level. Weight in a distant band can pull a mark far out, and the centre too.", "The shares of the highest filled and the lowest empty state are means over any states that are degenerate with them. Those within 0.3 eV can differ, since a flatter band nearby can outweigh that state.", "In reality the 5f states of Th are much changed by spin–orbit coupling and by correlation, which are left out, so their figures are only a rough guide.", "The d shell of Th is wide enough to take in part of the neighbours' states, so its weight in the filled states can be too high.", "The f shell of Th is empty in the free atom, so its count is mixed in from other states, and its weight in the filled states depends much on the projection.", "These states are calculated without spin–orbit coupling, which would split Th 5f and Th 6d.", "The remaining notes are on the crystal's structure and ground state.", "The gap in r²SCAN is typically 20 to 30% too narrow, by our tests.", "With spin–orbit coupling a gap in r²SCAN is usually too narrow, so it needn't be nearer the real one than the gap without."], "caution": "Some of these results are doubtful; see the notes after them.", "structure": {"cell": {"a": 6.292, "b": 10.904, "c": 12.613, "beta": 99.54}, "sites": [["K", "4c", 0.25, 0.25, 0], ["K", "8f", 0.2326, 0.0776, 0.4998], ["Na", "4e", 0, 0.9164, 0.25], ["Th", "4e", 0, 0.2506, 0.25], ["Th", "4e", 0, 0.5833, 0.25], ["O", "8f", 0.0991, 0.4166, 0.1517], ["O", "8f", 0.151, 0.2671, 0.6521], ["O", "8f", 0.1503, 0.0995, 0.1527]], "relaxed_in": "r²SCAN", "starting_structure": "a measured one from the Crystallography Open Database"}, "values": {"filled_shells": {"K 3p": {"electrons_per_atom": 6.0, "centre_eV": -12.27, "lower_mark_eV": -12.7, "upper_mark_eV": -12.1}, "Th 6d": {"electrons_per_atom": 1.5, "centre_eV": -1.84, "lower_mark_eV": -2.4, "upper_mark_eV": -0.7}, "Th 5f": {"electrons_per_atom": 0.7, "centre_eV": -0.8, "lower_mark_eV": -1.7, "upper_mark_eV": -0.2}, "O 2p": {"electrons_per_atom": 4.9, "centre_eV": -1.1, "lower_mark_eV": -2.2, "upper_mark_eV": -0.2}}, "shares_within_0.3_eV_of_the_valence_band_top_percent": {"O 2p": 85, "Th 5f": 4, "Th 6d": 2, "the rest": 9}, "shares_within_0.3_eV_of_the_conduction_band_bottom_percent": {"O 2p": 4, "Th 5f": 1, "Th 6d": 1, "the rest": 94}, "shares_of_the_highest_filled_state_percent": {"O 2p": 85, "Th 5f": 6, "the rest": 9}, "shares_of_the_lowest_empty_state_percent": {"O 2p": 3, "Th 6d": 1, "the rest": 97}}, "ground_state": {"method": "r²SCAN", "program": "our DFT code", "energy_above_hull_meV_per_atom": 3, "magnetic_order": "none"}, "notes_on_the_results": {"notes": ["The highest energy at which K 3p holds most of the states is −12.04 eV, and the next band begins 9.40 eV above that.", "The rest of the states lies in shells that aren't named, such as most elements' outer s, or in no orbital, as between the atoms. At the conduction-band bottom it is so large that the named shells are a poor description. Most metals' empty p shells aren't projected on, so their neighbours' counts and shares take in part of that weight."]}, "run_times": {"this_property": ["Our DFT code, r²SCAN single point with density of states (24 atoms, 75 k-points, 605-point k-mesh for the density of states): 74 s on 16 vCPUs (AMD EPYC)."]}}